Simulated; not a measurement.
{"formula": "MgP4", "space_group": "P2_1/c", "property": "point defect", "of": {"defect": "O on P's site", "site": ["P", "4e", 0.2536, 0.206, 0.7536]}, "method": {"name": "HSE06 supercell at one k-point, with the atoms held where r²SCAN left them after a search in PBEsol, and corrected for its size", "program": "VASP 6.6.1, with our DFT code for the band gap and the permittivities, and pydefect 0.10.1 for the correction"}, "notes": ["Charges from +1 to −1 were calculated, in a supercell of 50 atoms whose images lie 9.8 Å apart. There, at one mean-value k-point, away from Γ, VASP relaxed twelve defect structures with PBEsol, and then, with r²SCAN, the best at each charge that the defect held. A relaxation stops, often at its first step in the second functional, once it is predicted to gain under 4 meV more in the first or 8 meV in the second, and that gain is counted. One that runs out of steps may have up to 50 meV left. The size correction (after Kumagai and Oba) uses a static permittivity of 10.6 to 13.1 by axis. Of two sites it is on the one that is lowest at a charge of +1, by 1.40 eV in PBEsol. Its other charges were started only there, and on another site its levels may differ.", "Only the nearest neighbours are listed, so longer bonds may be left out."], "structure": {"cell": {"a": 5.176, "b": 5.104, "c": 7.56, "beta": 98.76}, "sites": [["Mg", "2a", 0, 0, 0], ["P", "4e", 0.2536, 0.206, 0.7536], ["P", "4e", 0.3975, 0.6086, 0.0994]], "relaxed_in": "r²SCAN", "starting_structure": "a measured one from the Crystallography Open Database"}, "values": {"host_band_gap_eV": 1.2, "stable_charges": [1, -1], "further_charges_may_be_stable": true, "transition_levels": [{"charges": "+1/-1", "above_valence_band_eV": 0.67, "below_conduction_band_eV": 0.53}]}, "ground_state": {"method": "r²SCAN", "program": "our DFT code", "energy_above_hull_meV_per_atom": 0, "magnetic_order": "none"}, "notes_on_the_results": {"notes": ["VASP then ran HSE06 on three of the defect's structures and on the perfect cell, with the atoms held. Those are the states that were stable in r²SCAN or might become so, and the hybrid hasn't tested any other charge. The valence-band top is the perfect cell's highest level, moved by r²SCAN's step from its k-point to the true top, and the gap of 1.2 eV is HSE06's by our DFT code.", "As the Fermi level rises through the gap, the defect's charge goes from +1 to −1. (+1/−1) lies 0.67 eV above the valence-band top and 0.53 eV below the conduction-band bottom. It takes more than one electron at once, but there the charge 0 lies 0.07 eV higher, so near that a negative U isn't shown.", "Counting from the valence-band top, the study from r²SCAN's energies, in the same gap, has (+1/0) at 0.56 eV; (0/−1) at 0.67 eV. Not all of that study's levels are settled.", "At a charge of +1, it has 2 P at 1.73 Å and 1 Mg at 2.81 Å, where P had 2 P at 2.18 Å and 2 Mg at 2.62 to 2.65 Å (of which 1 Mg is now 3.26 Å away), and lies 0.6 Å off the site. At a charge of −1, it has 1 P at 1.62 Å and 2 Mg at 2.13 Å, where P had 2 P at 2.18 Å and 2 Mg at 2.62 to 2.65 Å (of which 1 P is now 2.99 Å away), and lies 0.9 Å off the site, and one Mg atom has moved 0.8 Å towards the defect's site.", "The remaining notes are on the crystal's structure and ground state.", "At its size, the gap in r²SCAN is typically 20 to 40% too narrow, by our tests, and can be under half the real one."], "on_the_method": {"known_error": "Twenty donors' levels were 0.13 eV from measured ones on average, but the eight deeper than 0.1 eV were 0.3 off and the worst 1.2."}}, "run_times": {"this_property": ["Our DFT code, r²SCAN single point (10 atoms, 48 k-points): 5 s on 4 vCPUs (Intel Xeon 6975P-C).", "Our DFT code, HSE06 single point with band energies (10 atoms, 90 k-points, bands at 1 k-point): 37 s on 16 vCPUs (Intel Xeon).", "Our DFT code, r²SCAN single point with band energies (10 atoms, 96 k-points, bands at 4 k-points): 9 s on 4 vCPUs (Intel Xeon).", "Our DFT code, r²SCAN DFPT Γ-point phonons, permittivity and Born charges with their ground state (10 atoms, 120 k-points, further k-points of its own for the field's response): 48 s on 16 vCPUs (AMD EPYC).", "pydefect, finite-size charge corrections, 13 runs: 2 to 3 s each on 4 vCPUs (AMD EPYC), summing to 30 s.", "Its runs, timed or not, include those on the perfect crystal, and the semilocal search for the defect's structures."]}}